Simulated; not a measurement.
{"formula": "Ni3PdCu", "space_group": "C2/m", "property": "relaxed structure and formation energy", "method": {"name": "r²SCAN", "program": "dft", "known_error": "On magnetic metals in our tests, it missed measured formation enthalpies by 0.08 eV per atom and volumes by 2% on average. Its competing phases and elements may have used any of our builds. Put on one zero, their energies agreed within 0.13 meV per atom in nine of ten, but about one magnetic run in fifty ended in another state."}, "notes": ["A learned potential took the relaxation's first steps, and DFT finished it. No distortion of lower symmetry was looked for, except any that an order of spins or orbitals brings, so the crystal may be unstable against one.", "The hull is built from a list of measured and predicted phases of these elements, in the same method. Most of those were relaxed by a learned potential and then loosely by DFT, which in a few left the potential's cell as it was.", "In our tests the cohesive energies of 22 transition metals missed by 0.4 eV per atom on average, and a compound carries its elements' errors in proportion.", "The states at the Fermi level are averaged over about 0.1 eV.", "A label such as Ni1 counts that element's sites, in the structure's order.", "The formation energy is relative to ferromagnetic fcc Ni, fcc Pd (ferromagnetic in r²SCAN, unlike the real metal; the moments lower that metal by about 10 meV per Pd atom) and fcc Cu.", "Our list of phases has no other structure of this formula, so none was compared.", "r²SCAN can give a metal moments that are too large, or that the real one lacks, and can choose the wrong order."], "values": {"formation_energy_eV_per_atom": 0.031, "energy_above_hull_meV_per_atom": 81, "cohesive_energy_eV_per_atom": 4.36, "band_gap_eV": 0.0, "states_at_fermi_level_per_eV_per_atom": 0.96, "unenhanced_sommerfeld_coefficient_mJ_per_K2_per_mol_of_atoms": 2.27, "density_g_per_cm3": 9.84, "volume_Å3_per_atom": 11.68, "magnetic_order": "ferromagnetic", "kind_of_order_is_decided_in_this_method": true, "net_moment_μB_per_formula_unit": 2.35, "dimensions_of_bonding": 3, "is_polar": false, "nearest_neighbours_Å": {"Cu–Cu": 2.43, "Ni–Ni": 2.43, "Ni–Pd": 2.52}, "neighbours": {"Ni1": "6 Ni at 2.48 to 2.65 Å, 4 Cu (2 at 2.51 and 2 at 2.52 Å) and 2 Pd at 2.57 and 2.58 Å [cuboctahedron]", "Ni2": "9 Ni at 2.43 to 2.69 Å, 2 Pd at 2.56 Å and 1 Cu at 2.63 Å [cuboctahedron]", "Ni3": "8 Ni at 2.47 to 2.69 Å, 3 Pd (1 at 2.52 and 2 at 2.54 Å) and 1 Cu at 2.60 Å [cuboctahedron]", "Pd": "7 Ni at 2.52 to 2.58 Å, 4 Cu (2 at 2.59 and 2 at 2.60 Å) and 1 Pd at 2.68 Å [cuboctahedron]", "Cu": "2 Cu at 2.43 and 2.72 Å, 6 Ni at 2.51 to 2.63 Å and 4 Pd (2 at 2.59 and 2 at 2.60 Å) [cuboctahedron]"}, "lowest_mixture_of_other_formulas": [{"formula": "Ni", "share_of_atoms": 0.6}, {"formula": "PdCu", "space_group": "Pm-3m", "share_of_atoms": 0.4, "formation_energy_eV_per_atom": -0.124, "structure_is_from": "the Materials Project"}], "energy_above_that_mixture_meV_per_atom": 81}, "structure": {"cell": {"a": 13.141, "b": 3.52, "c": 5.152, "beta": 101.3}, "sites": [["Ni", "4i", 0.1028, 0, 0.0506], ["Ni", "4i", 0.295, 0, 0.139], ["Ni", "4i", 0.2993, 0, 0.6626], ["Pd", "4i", 0.1041, 0, 0.5515], ["Cu", "4i", 0.4992, 0, 0.2359]], "relaxed_in": "r²SCAN", "before_relaxation": {"source": "a calculated one from the Alexandria database", "space_group": "C2/m", "cell": {"a": 13.282, "b": 3.56, "c": 5.21, "beta": 101.27}, "sites": [["Ni", "4i", 0.1028, 0, 0.0507], ["Ni", "4i", 0.295, 0, 0.1394], ["Ni", "4i", 0.2992, 0, 0.6616], ["Pd", "4i", 0.1039, 0, 0.5514], ["Cu", "4i", 0.4993, 0, 0.236]]}}, "run_times": {"relaxation_and_ground_state": ["The learned potential PET-OMat, first guess at the structure, which DFT may not use (10 atoms): 9 s on 4 vCPUs (AMD EPYC).", "r²SCAN single point, 2 runs (10 atoms): 16 s (392 k-points, light settings) and 18 s (80 k-points, spin-polarised) on 4 vCPUs.", "r²SCAN single point, 28 runs (spin-polarised): from 13 s (10 atoms, 480 k-points, light settings) to 2.2 min (20 atoms, 256 k-points, light settings) on 16 vCPUs, summing to 26 min.", "r²SCAN relaxation, 3 runs (spin-polarised): from 37 s (10 atoms, 360 k-points, 5 steps) to 2.1 min (20 atoms, 384 k-points, 4 steps) on 16 vCPUs (Intel Xeon), summing to 3.6 min.", "r²SCAN single point, 6 runs (spin-polarised, light settings): from 71 s to 7.8 min (both of those: 20 atoms, 196 k-points) on 16 vCPUs (Intel Xeon), summing to 25 min.", "r²SCAN single point, 3 runs (20 atoms, spin-polarised, light settings): from 8.6 min (240 k-points) to 21 min (256 k-points) on 32 vCPUs, summing to 41 min.", "r²SCAN single point, with its SCF unconverged, 3 runs (20 atoms, spin-polarised, light settings): from 6.8 min (240 k-points) to 18 min (256 k-points) on 16 vCPUs (Intel Xeon), summing to 37 min.", "r²SCAN single point with band energies, 2 runs (10 atoms, 768 k-points, bands at 257 k-points, spin-polarised): 72 s to 1.7 min each on 16 vCPUs (Intel Xeon).", "Together these used 47 vCPU-hours."]}}